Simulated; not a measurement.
{"series": "The ions of HfMe₂₋ₙ(NMe2)ₙ, in the gas", "what_changes": "the number of Me ligands that NMe2 replaces, n", "about": "These values are gathered from the members' own records, and the series may have further members that aren't given here. A pair of members is compared in the methods that have both. The methods disagree on it if two put it in opposite orders, each by more than any stated margin, and it's otherwise too close to tell if one is within that margin. Signs are counted likewise. A percentage is null where the mean size is within the margin. Agreement between methods doesn't show that they're right.", "quantities": [{"quantity": "the vertical ionisation energy, in eV", "methods_and_checks": ["Single points in PySCF, in a triple-zeta basis with diffuse functions (quadruple zeta for CCSD(T)), on ωB97X-D3(BJ) structures, with a shared spin–orbit shift and, unless the value is vertical, zero-point energy. A member may never have been made. The check that follows covers only the members that are marked as within it. On 24 measured vertical ionisation energies of transition metals' compounds (d⁰ and d¹⁰ halides and oxides, metallocenes and two carbonyls), ωB97M-V is off by a mean of 0.22 eV (2.3%), which passes the limit of 5% that was set beforehand, as do its trends."], "members": [{"member": "HfMe2", "ωB97M-V": 6.67, "PBE0-D3(BJ)": 6.52, "r²SCAN-D4": 6.53, "B2GP-PLYP-D3(BJ)": 6.57, "CCSD(T)": 6.8}, {"member": "HfMe(NMe2)", "ωB97M-V": 6.39, "PBE0-D3(BJ)": 6.14, "r²SCAN-D4": 6.17, "B2GP-PLYP-D3(BJ)": 6.25, "CCSD(T)": 6.47}, {"member": "Hf(NMe2)2", "ωB97M-V": 6.07, "PBE0-D3(BJ)": 5.8, "r²SCAN-D4": 5.65, "B2GP-PLYP-D3(BJ)": 5.89, "CCSD(T)": 6.1}], "agreement": {"margin": 0.05, "all methods": {"on_each_member's_sign": {"agree": 3, "disagree": 0}, "on_each_pair's_order": {"agree": 3, "disagree": 0}}, "PBE0-D3(BJ) against ωB97M-V": {"on_each_member's_sign": {"agree": 3, "disagree": 0}, "on_each_pair's_order": {"agree": 3, "disagree": 0}, "mean_difference": -0.223, "mean_absolute_difference_as_percent_of_the_mean_size": 3.5, "mean_absolute_difference_in_changes_between_members_as_percent_of_their_mean_size": 20.0}, "r²SCAN-D4 against ωB97M-V": {"on_each_member's_sign": {"agree": 3, "disagree": 0}, "on_each_pair's_order": {"agree": 3, "disagree": 0}, "mean_difference": -0.26, "mean_absolute_difference_as_percent_of_the_mean_size": 4.1, "mean_absolute_difference_in_changes_between_members_as_percent_of_their_mean_size": 46.7}, "B2GP-PLYP-D3(BJ) against ωB97M-V": {"on_each_member's_sign": {"agree": 3, "disagree": 0}, "on_each_pair's_order": {"agree": 3, "disagree": 0}, "mean_difference": -0.14, "mean_absolute_difference_as_percent_of_the_mean_size": 2.2, "mean_absolute_difference_in_changes_between_members_as_percent_of_their_mean_size": 13.3}, "CCSD(T) against ωB97M-V": {"on_each_member's_sign": {"agree": 3, "disagree": 0}, "on_each_pair's_order": {"agree": 3, "disagree": 0}, "mean_difference": 0.08, "mean_absolute_difference_as_percent_of_the_mean_size": 1.3, "mean_absolute_difference_in_changes_between_members_as_percent_of_their_mean_size": 16.7}}}, {"quantity": "the adiabatic ionisation energy, in eV", "methods_and_checks": ["Single points in PySCF, in a triple-zeta basis with diffuse functions (quadruple zeta for CCSD(T)), on ωB97X-D3(BJ) structures, with a shared spin–orbit shift and, unless the value is vertical, zero-point energy. A member may never have been made. Each ion has the lowest form that any start reached. Other isomers weren't searched for, and may lie lower. The check that follows covers only the members that are marked as within it. On 23 measured adiabatic ionisation energies of transition metals' compounds (small oxides, carbonyls, Cp compounds and three monofluorides), ωB97M-V is off by a mean of 0.22 eV (2.9%), which passes the limit of 5% that was set beforehand, as do its trends."], "members": [{"member": "HfMe2", "ωB97M-V": 6.45, "PBE0-D3(BJ)": 6.26, "r²SCAN-D4": 6.23, "B2GP-PLYP-D3(BJ)": 6.34, "CCSD(T)": 6.6}, {"member": "HfMe(NMe2)", "ωB97M-V": 6.19, "PBE0-D3(BJ)": 5.92, "r²SCAN-D4": 5.9, "B2GP-PLYP-D3(BJ)": 6.05, "CCSD(T)": 6.3}, {"member": "Hf(NMe2)2", "ωB97M-V": 5.87, "PBE0-D3(BJ)": 5.61, "r²SCAN-D4": 5.44, "B2GP-PLYP-D3(BJ)": 5.72, "CCSD(T)": 5.95}], "agreement": {"margin": 0.05, "all methods": {"on_each_member's_sign": {"agree": 3, "disagree": 0}, "on_each_pair's_order": {"agree": 3, "disagree": 0}}, "PBE0-D3(BJ) against ωB97M-V": {"on_each_member's_sign": {"agree": 3, "disagree": 0}, "on_each_pair's_order": {"agree": 3, "disagree": 0}, "mean_difference": -0.24, "mean_absolute_difference_as_percent_of_the_mean_size": 3.9, "mean_absolute_difference_in_changes_between_members_as_percent_of_their_mean_size": 13.8}, "r²SCAN-D4 against ωB97M-V": {"on_each_member's_sign": {"agree": 3, "disagree": 0}, "on_each_pair's_order": {"agree": 3, "disagree": 0}, "mean_difference": -0.313, "mean_absolute_difference_as_percent_of_the_mean_size": 5.1, "mean_absolute_difference_in_changes_between_members_as_percent_of_their_mean_size": 36.2}, "B2GP-PLYP-D3(BJ) against ωB97M-V": {"on_each_member's_sign": {"agree": 3, "disagree": 0}, "on_each_pair's_order": {"agree": 3, "disagree": 0}, "mean_difference": -0.133, "mean_absolute_difference_as_percent_of_the_mean_size": 2.2, "mean_absolute_difference_in_changes_between_members_as_percent_of_their_mean_size": 6.9}, "CCSD(T) against ωB97M-V": {"on_each_member's_sign": {"agree": 3, "disagree": 0}, "on_each_pair's_order": {"agree": 3, "disagree": 0}, "mean_difference": 0.113, "mean_absolute_difference_as_percent_of_the_mean_size": 1.8, "mean_absolute_difference_in_changes_between_members_as_percent_of_their_mean_size": 12.1}}}, {"quantity": "the adiabatic electron affinity, in eV"}, {"quantity": "the peak of the total cross section for ionisation by electrons, in Å²", "methods_and_checks": ["The binary-encounter-Bethe (BEB) model, on PySCF's Hartree–Fock orbitals with its threshold moved to DFT's ionisation energy, or on G₀W₀'s levels from ωB97X-D3(BJ). Both have core potentials beyond Ne. On 1 measured peak cross section of a transition metal's compound, BEB on Hartree–Fock's levels is off by 0.30 Å² (2.0%), but that is too few to judge."], "members": [{"member": "HfMe2", "BEB on Hartree–Fock's levels": 12.1, "BEB on G₀W₀'s levels": 13.4}, {"member": "HfMe(NMe2)", "BEB on Hartree–Fock's levels": 16.5, "BEB on G₀W₀'s levels": 18.6}, {"member": "Hf(NMe2)2", "BEB on Hartree–Fock's levels": 21.1, "BEB on G₀W₀'s levels": 24.0}], "agreement": {"BEB on G₀W₀'s levels against BEB on Hartree–Fock's levels": {"on_each_member's_sign": {"agree": 3, "disagree": 0}, "on_each_pair's_order": {"agree": 3, "disagree": 0}, "mean_difference": 2.1, "mean_absolute_difference_as_percent_of_the_mean_size": 12.7, "mean_absolute_difference_in_changes_between_members_as_percent_of_their_mean_size": 17.8}}}, {"quantity": "the mean static electronic polarisability, in Å³", "methods_and_checks": ["ωB97M-V without its VV10 term, in PySCF, with all electrons in x2c-TZVPPall and diffuse functions. The polarisability is the electronic part alone, from the dipole in small static fields. The check that follows covers only the members that are marked as within it. On 16 measured polarisabilities (of hydrides, halides, three metallocenes and OsO4), ωB97M-V is off by a mean of 0.31 Å³ (3.6%), which passes the limit of 6% that was set beforehand, as do its trends."], "members": [{"member": "HfMe2", "ωB97M-V": 15.6}, {"member": "HfMe(NMe2)", "ωB97M-V": 19.0}, {"member": "Hf(NMe2)2", "ωB97M-V": 22.2}]}]}